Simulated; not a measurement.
{"formula": "K2(H6TeO6)(NO3)2·2H2O", "space_group": "P2_1/c", "property": "elastic stiffness", "method": {"name": "r²SCAN, from the stresses under strains of about 1% with the atoms relaxed, at 0 K", "program": "dft", "known_error": "In our tests of r²SCAN on semiconductors and insulators without moments, the bulk modulus was typically 6% from the measured one (167 crystals), and the shear modulus 4%, mostly too high (57)."}, "notes": ["The constants are the independent ones, in Voigt's notation, with x along a and y in the plane of a and b.", "The first three moduli are a polycrystal's, as Hill's means of Reuss's and Voigt's bounds, and they give the sound speeds and the Debye temperature. The hydrostatic bulk modulus is a single crystal's, in the limit of zero pressure. The minimum conductivity is Cahill's estimate of what vibrations alone would carry in the same solid fully disordered, at high temperature, and isn't the crystal's.", "An elastically stable crystal can still have unstable vibrations.", "The values leave out spin–orbit coupling.", "The remaining notes are on the crystal's structure and ground state.", "The gap in r²SCAN is typically 20 to 30% too narrow, by our tests."], "values": {"bulk_modulus_GPa": 23.6, "shear_modulus_GPa": 11.3, "young_modulus_GPa": 29.2, "poisson_ratio": 0.29, "elastically_stable": true, "elastic_constants_GPa": {"C11": 28.9, "C12": 14.7, "C13": 18.1, "C22": 66.9, "C23": 17.1, "C33": 32.9, "C44": 11.3, "C55": 15.0, "C66": 11.2, "C15": -3.2, "C25": -6.4, "C35": -5.4, "C46": -4.9}, "density_g_per_cm3": 2.44, "hydrostatic_bulk_modulus_GPa": 21.8, "bulk_modulus_bounds_GPa": [21.8, 25.4], "shear_modulus_bounds_GPa": [9.8, 12.8], "universal_anisotropy_index": 1.7, "bulk_over_shear_modulus": 2.09, "young_moduli_along_x_y_z_GPa": [18.5, 55.7, 20.0], "linear_compressibilities_along_x_y_z_per_TPa": [21.9, 7.13, 16.9], "longitudinal_sound_speed_km_per_s": 3.98, "transverse_sound_speed_km_per_s": 2.15, "mean_sound_speed_km_per_s": 2.4, "debye_temperature_K": 322, "minimum_lattice_thermal_conductivity_W_per_m_K": 0.93}, "structure": {"cell": {"a": 6.935, "b": 7.103, "c": 13.161, "beta": 100.87}, "sites": [["K", "4e", 0.492, 0.0189, 0.1607], ["N", "4e", 0.3401, 0.0143, 0.3816], ["H", "4e", 0.0184, 0.0625, 0.8161], ["H", "4e", 0.1202, 0.0896, 0.6638], ["H", "4e", 0.0939, 0.6253, 0.1813], ["H", "4e", 0.1773, 0.1921, 0.5097], ["H", "4e", 0.2382, 0.7387, 0.4673], ["Te", "2a", 0, 0, 0], ["O", "4e", 0.0575, 0.6178, 0.6342], ["O", "4e", 0.1304, 0.5069, 0.217], ["O", "4e", 0.1422, 0.219, 0.0612], ["O", "4e", 0.2438, 0.6, 0.474], ["O", "4e", 0.2547, 0.5152, 0.9576], ["O", "4e", 0.3514, 0.177, 0.349], ["O", "4e", 0.409, 0.6213, 0.8408]], "relaxed_in": "r²SCAN", "starting_structure": "a measured one from the Crystallography Open Database"}, "ground_state": {"method": "r²SCAN", "program": "dft", "energy_above_hull_meV_per_atom": 0, "magnetic_order": "none"}, "run_times": {"this_property": ["r²SCAN relaxation in a fixed cell for the elastic constants, 9 runs (58 atoms, 36 k-points): from 24 s (6 steps) to 64 s (7 steps) on 16 vCPUs (AMD EPYC), summing to 6.6 min."]}}